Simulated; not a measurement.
{"fragment": "CH3CHI", "formula": "C2H4I", "covered_by": "CO*, 10 in the cell, or 9.9 a nm²", "face": "Rh(111)", "about": "Part of a network of reactions for the thermal atomic layer deposition of Rh on itself. The slab was cut from the crystal at rev-vdW-DF2's lattice (a = 3.811 Å), and is 6.6 Å thick, with its lowest 50% of atoms held. In rev-vdW-DF2's tests of this slab with Cl, CO and an adatom, a finer k-mesh than the energies' moved an energy of adsorption by up to 0.01 eV (0.6%), a wider cell (where the site was the same) by 0.04 eV (2.1%), and more held layers by 0.06 eV (3.0%), where the percentages are of those energies' mean size. The clean slab has no moment in rev-vdW-DF2, but r²SCAN+rVV10 has a magnetic state that is 3 meV an atom lower, which isn't used.", "method": "Plane-wave PAW DFT in our DFT code. rev-vdW-DF2 made the structures and vibrations, from starts that learned potentials proposed, and r²SCAN+rVV10, optB88-vdW and RPBE are single points on those structures. optB88-vdW is close kin to rev-vdW-DF2, so their agreement shows little. RPBE has no dispersion, so it binds large fragments too weakly, to the slab and to each other. A star marks what is adsorbed. Energies are electronic, with no zero-point energy unless they say so. PET-MAD ran with D3 dispersion. The slab is Rh64, with its lowest 32 atoms held, in a cell of 1.01 nm² by 25 Å, with a dipole correction. Its k-mesh is 2×2 shifted for structures and 3×3 shifted for energies, which are extrapolated from a Gaussian smearing of 0.2 eV. Each energy had a search for lower electronic states. rev-vdW-DF2's also tested for a magnet, and the other methods have spin only where it found one. In a bond or a structure the slab's atoms are marked (s) and the layer's (l), and z is from the slab's highest atom under the layer alone. Atoms count as bonded within 1.22 times the sum of their covalent radii plus 0.1 Å, and hollows of different stacking aren't told apart. Wavenumbers are with the slab held still, so by the reduced mass the stretch of a bond to one of its atoms is too low, by up to about half where that atom is much the lighter. The layer is held still too, so the stretch of a heavy atom's bond to one of its light atoms can be several times too low. The layer's copies are spectators, and whatever the equation names is added to them. Every structure has that same count, which stay whole on the slab but are arranged anew, and its energy is taken against the layer alone, as its own search arranged it, which needn't be the lowest way. What is added can squeeze the spectators into the rest of a small cell, which can cost more than on a wide face at this coverage. Only a metal atom that is added, bare or in a complex, may bond to spectators, and not if one of its ligands is their like. Any other bond to one counts as another species, and so as another step. Whether such a layer would form, or last at a process's temperature, isn't tested here.", "the_layer_alone_in_rev-vdW-DF2": {"copies_by_their_bonds": {"C to 3 Rh": 6, "C to 2 Rh": 2, "C to 1 Rh": 2}}, "known_errors": ["Against 9 binding energies of H, O and small molecules on Ru, Rh and Ir, derived from measurements, the mean absolute error was 0.33 eV (29% of the mean size) in rev-vdW-DF2, 0.49 (43%) in r²SCAN+rVV10, 0.33 (29%) in optB88-vdW and 0.29 (25%) in RPBE. In rev-vdW-DF2, all of them were too strong. RPBE's error is mostly that of NH₃ and two alkanes, which it binds too weakly or not at all. In rev-vdW-DF2, 7 differences between them of over 0.2 eV (0.61 on average) were 25% off, and 100% had the right sign. So rev-vdW-DF2 missed our pass mark (0.2 eV and 25%, with differences under 50% off and 85% right in sign). Trends between faces are barely tested. No measured case had a halogen, a precursor or a large ligand, or was on Mo or a compound.", "That check is of clean faces. Among spectators only two values were checked, water's binding among O on Ru and CO's barrier to burning among O on Rh (with 0.44 of a layer, against the measured 0.5), and the mean absolute error was 0.18 eV (20% of the mean size) in rev-vdW-DF2, 0.33 (37%) in r²SCAN+rVV10, 0.18 (21%) in optB88-vdW and 0.27 (30%) in RPBE. These are too few for a pass.", "A lower arrangement may exist. A fragment that is no step's reactant has seldom had such a start.", "Of 161 random states and tops on covered faces, a search twice as long from another seed found one lower by over 0.1 eV for 29 (18%), by 1.12 eV at most, and only a higher one for 25. It found one for 1 of the 2 that had none.", "In 14 random cases with no spin in the narrower cells, VASP's r²SCAN+rVV10 gave the saddles' heights over their two ends within 0.008 eV of this program's on average (1.0% of their mean size), and 0.04 eV at worst."], "search": "The learned potential PET-MAD relaxed 56 starts, and then 32 changes to the lowest. One more had DFT's state on the clean face, held while the spectators settled. Some were set aside, as it broke up (18 starts). Another learned potential relaxed the lowest again. DFT relaxed 6 of the proposed structures.", "reaction": "2 CH4(g) + HI(g) → CH3CHI* + 2.5 H2(g)", "its_energy_eV": {"covered": {"rev-vdW-DF2": 1.38, "r²SCAN+rVV10": 1.29, "optB88-vdW": 1.54, "RPBE": 3.88, "range": "2.59 eV, 128% of their mean size (0.25 eV without RPBE)", "signs": "agree"}}, "in_rev-vdW-DF2": {"bonded": "C to 1 Rh; I to 4 Rh", "bonds_to_the_slab_Å": {"C5–Rh(s)": [2.09], "I7–Rh(s)": [2.68, 2.69, 3.07, 3.22]}, "own_bonds_Å": {"C1–H2": 1.1, "C1–H3": 1.1, "C1–H4": 1.09, "C1–C5": 1.51, "C5–H6": 1.09, "C5–I7": 2.19}, "bader_charge_e": 0.41, "bader_charges_e": {"C1": 0.02, "H2": 0.09, "H3": 0.03, "H4": 0.05, "C5": -0.26, "H6": 0.08, "I7": 0.39}, "work_function_eV": {"the_layer_alone": 7.07, "with_it": 6.42}, "wavenumbers_cm-1": "63 102 117 140 245 289 328 396 453 930 958 1013 1053 1215 1357 1419 1424 2923 3023 3055 3076", "to_the_nearest_spectators_Å": ["H2–O(l) 2.11", "H6–O(l) 2.23", "H4–O(l) 2.53"], "structure_Å": "C1 0.00 0.00 3.40; H2 0.90 0.63 3.47; H3 -0.62 0.24 4.28; H4 0.30 -1.05 3.46; C5 -0.79 0.35 2.16; H6 -1.31 1.30 2.31; I7 -2.52 -1.00 2.13; Rh(s) -0.34 0.26 0.12; Rh(s) -4.33 -2.08 -0.09; Rh(s) -1.65 -2.02 -0.19; Rh(s) -2.96 0.24 -0.22; O(l) 2.37 1.80 2.52; O(l) -0.18 3.22 2.52; O(l) 0.62 -3.41 2.61"}, "notes": ["So that value says nothing of the layer's effect, and isn't given."], "doubts": ["Some of these results are doubtful; see the notes after them."], "notes_on_the_results": {"doubts": ["In rev-vdW-DF2 1 of 6 starts of CH3CHI* didn't stay as they were. The lowest of those became CH3CH* + I*, 0.11 eV below the given state, which may be short-lived."]}, "run_times": ["a search for a fragment's layers with the learned potential PET-MAD (104 atoms): 1,546 s on 16 vCPUs (AMD EPYC).", "anneals by molecular dynamics, and relaxations with a learned potential, and not DFT (84 atoms): 80 s on one shared H100.", "relaxations with a learned potential, and not DFT, 2 runs (84 to 91 atoms): 2 to 3 s each on one shared H100.", "rev-vdW-DF2 relaxation of a slab in our DFT code, 11 runs (84 to 91 atoms): 51 to 352 s each on 16 vCPUs (AMD EPYC, Intel Xeon).", "rev-vdW-DF2 single point on a slab in our DFT code, with a search for lower electronic states, 3 runs (84 to 91 atoms): 80 to 396 s each on 16 vCPUs (AMD EPYC, Intel Xeon).", "a search for a fragment's poses with the learned potential PET-MAD (71 atoms): 460 s on 16 vCPUs (AMD EPYC).", "a search for a fragment's poses among spectators with the learned potential PET-MAD (91 atoms): 312 s on 16 vCPUs (AMD EPYC).", "a search for spectators' places around a held fragment with the learned potential PET-MAD (91 atoms): 166 s on 16 vCPUs (Intel Xeon).", "r²SCAN+rVV10 single point on a slab in our DFT code, with a search for lower electronic states, 2 runs (84 to 91 atoms): 171 to 268 s each on 16 vCPUs (AMD EPYC, Intel Xeon).", "optB88-vdW single point on a slab in our DFT code, with a search for lower electronic states, 2 runs (84 to 91 atoms): 48 to 59 s each on 16 vCPUs (AMD EPYC).", "RPBE single point on a slab in our DFT code, with a search for lower electronic states, 2 runs (84 to 91 atoms): 43 to 151 s each on 16 vCPUs (AMD EPYC, Intel Xeon).", "rev-vdW-DF2 force constants of an adsorbate by finite differences in our DFT code, 2 runs (91 atoms): 417 to 594 s each on 16 vCPUs (Intel Xeon)."]}